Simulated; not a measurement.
{"title": "Co-reactant's ligand exchange, on β-Si₃N₄(0001) with 6.0 NH₂ and 6.0 NH per nm²: first AlMe₂(OiPr) monomer binds at N–H and loses Me as CH₄; then NH₃ replaces the grafted group's Me with NH₂, releasing CH₄; and in this step NH₃ replaces the grafted group's OiPr with NH₂, releasing iPrOH", "sort": "co-reactant's ligand exchange", "process": "Steps of this sort occur in a co-reactant's half-cycle of atomic layer deposition. These molecules and this surface are one of many combinations that were calculated for comparison, and need not be a working process.", "equation": "N–Al(NH₂)(OiPr)* + NH₃ → N–Al(NH₂)₂* + iPrOH", "notation": "A star marks what is bound to the surface. The atoms before a grafted atom count the surface's hydrogens that its ligands have taken, and it may be bonded to more. Me is methyl and OiPr is isopropoxo.", "surface": "β-Si₃N₄(0001) with 6.0 NH₂ and 6.0 NH per nm², carrying the product of N–H* + AlMe₂(OiPr) → N–AlMe(OiPr)* + CH₄, and then of N–AlMe(OiPr)* + NH₃ → N–Al(NH₂)(OiPr)* + CH₄. Its Al atom is bonded to one N and two NH₂ of the face's own", "molecules": ["AlMe₂(OiPr), isopropoxodimethylaluminium (DMAI)", "NH₃, ammonia", "iPrOH, isopropanol"], "method": {"slab": "The slab was cut from the bulk crystal, with five atomic planes. Its lowest layers are held at the bulk's places, and their cut bonds are capped with H. Its top was annealed with the learned potential PET-MAD-S 1.6, and r²SCAN+rVV10 then chose among several forms. The cell has r²SCAN+rVV10's own lattice constants. The crystal's own narrow channels run straight through the slab, to its held back. For this record DFT relaxed all but the 60 held atoms of the slab's 173 (AlSi₄₅C₃H₅₃N₇₀O), in a periodic cell of 13.16 by 13.16 Å at 120° (1.50 nm²) that is 27.5 Å high. Any DFT that went into making the slab beforehand, as for its lattice constants, was done in our DFT code, another plane-wave PAW code.", "dft": "Plane-wave PAW DFT in VASP 6.6.1, with a cutoff of 500 eV, the Γ point alone, Gaussian smearing of 0.01 eV and a dipole correction. Each gas is one molecule in a box, at the same cutoff. The PAW datasets are VASP's Al, C_GW_new, H_GW, N_GW_new, O_GW_new and Si, whose projectors are applied in real space on slabs. Structures were converged on r²SCAN+rVV10's own forces, to 0.03 eV/Å unless a doubt says otherwise, by our optimiser, in which a learned potential only chooses the next point. Each energy is then a single point from a fresh start, with its total moment held at a whole number. Where a closed shell on a slab had orbitals that polarise easily, or a narrow gap, a start with opposed moments was tried too, and a triplet if that won, if the gap was narrow or, in r²SCAN+rVV10, if one atom had filled and empty levels close together. A molecule with a small gap was tried at other total moments. Other methods began from r²SCAN+rVV10's moments, and on a slab kept an open shell's total. The lowest state is given, and that search can miss a lower one. The values in HSE06-D3(BJ), rev-vdW-DF2 and RPBE are such single points on r²SCAN+rVV10's structures, and not those methods' own minima or saddles. RPBE has no dispersion term, so can put a state that dispersion binds, as it does a large adsorbed molecule, far too high. Short launches in RPBE start each run, seed its spins, and print the charges of r²SCAN+rVV10's orbitals, which they then hold still. Their energies and forces, of which VASP can warn, aren't used.", "search": "Paths were searched with the potential PET-MAD (PET-MAD-S 1.6, learned from r²SCAN without spin), with D3(BJ) added. From 4 choices of reacting atoms it relaxed 210 poses with the bonds half made, tried to climb from 32 of them to saddles, and drove the bonds from 20 other starts, and found 15 paths, repeats included. The choices were of these sorts: at the grafted Al, with the molecule's hydrogen going straight to the OiPr; at the grafted Al, with the molecule's proton passed on by an NH₂ bonded to one Si; at the grafted Al, with the molecule's proton passed on by an NH bonded to two Si; at the grafted Al, with the molecule's proton passed on by an NH₂ bonded to one Al and one Si. A second learned potential made 155 further searches for saddles and relaxed 200 poses of the adsorbed gas. 6 of the lowest paths were then tried in DFT. The record gives one that runs downhill from the gas if there is one, and otherwise the lowest, preferring those without side reactions. Each saddle has a negative curvature in DFT, and was followed down on both sides. A lower path, or another reaction altogether, may exist. Any barrier between the gas and the path's start wasn't searched for in DFT.", "clusters": "A value “on a cluster” is the slab's in HSE06-D3(BJ), plus the named method's less HSE06-D3(BJ)'s on C3H27AlN8OSi4, which is cut from each structure around the reacting atoms, with H on its 9 cut bonds. A gas is its own cluster. Those runs are PySCF's, all-electron and scalar-relativistic (X2C), with density fitting and no counterpoise correction. The functionals are in x2c-TZVPPall with added diffuse functions, and the VV10 and rVV10 terms are evaluated on densities that were converged without them. Whatever the cluster leaves out, such as most of a molecule's binding by dispersion, stays the hybrid's. As a test of the cut, the change from r²SCAN+rVV10 to HSE06-D3(BJ) in the barrier differs by 0.12 eV between cluster and slab, or 7% of that value. In six other cases, ωB97M-V's values on a cluster lay a mean 0.07 eV (6%) from its values on the whole slab in our DFT code, mostly binding more, and 0.19 eV (25%) for one adsorption.", "zero_point_terms": "They are harmonic, from the vibrations of 18 atoms at and around the reacting bonds, with all the others held. Each is for r²SCAN+rVV10's own states, and needn't suit a method whose value is between others. None is given for a value whose free molecule isn't wholly among those atoms. DFT's are from central differences of 0.03 Å, which soften the turning of an X–H, so that a free H₂'s or HF's reads up to about 200i cm⁻¹. "}, "known_errors": ["This sort of step missed our check against measurements. Against 4 measured apparent activation energies, of silanes with silica's OH and of water with Al–CH₃, with zero-point terms added, r²SCAN+rVV10 was off by 0.27 eV on average (31% of their mean size), and too low in 2. On the same structures the error was 0.26 eV (30%) in HSE06-D3(BJ), 0.28 eV (33%) in rev-vdW-DF2, 0.48 eV (56%) in RPBE. Of 5 differences over 0.3 eV between those cases, r²SCAN+rVV10 had the right sign in 3, and was off by 0.45 eV (55%) on average. One reference was measured in supercritical CO₂, and one is our slope through two measured rates. No barrier of a metal precursor, or on a nitride, was checked. As a rough test of energies, one molecule's ligand exchanges in r²SCAN+rVV10 released this share of a whole cycle's measured heat, which includes the film's condensation: 72% for Al₂O₃. These checks, and any counts of repeated searches, are from calculations in our DFT code, another code. On our DFT code's structures for 81 cases, VASP's barriers and energies differed from that code's by a mean 0.016 eV in r²SCAN+rVV10 (1.4% of their mean size), by 0.009 eV or less in HSE06-D3(BJ) and RPBE (under 1%), and by 0.031 eV in rev-vdW-DF2 (3%). In the 38 quickest of 64 cases that were repeated whole, r²SCAN+rVV10's values differed by a median 0.013 eV (1%). But three of those searches ended with another path or site, and had values up to fourfold, or 1.5 eV, apart.", "In 97 random steps of this kind, searched with one potential, a second search with twice the tries found a path more than 0.1 eV lower, or one with no barrier, in 16, where barriers averaged 0.9 eV. Three slower ones hadn't ended, and neither search can find a mechanism that wasn't among its routes.", "In our DFT code, a finer k-mesh moved barriers and reaction energies by under 0.01 eV on average (under 1%), and by 0.17 eV at most.", "Energies are electronic ones, extrapolated to no smearing, with no zero-point, thermal or entropy terms and no spin–orbit coupling. They hold for this slab and coverage, and the slab's size wasn't varied for this case."], "doubts": ["Some of these results are doubtful; see the notes after them."], "reacting_bonds": {"site_and_mechanism": "at the grafted Al, with the molecule's hydrogen going straight to the OiPr", "bonds_to_form": ["H175–O163", "Al159–N174"], "bonds_to_break": ["N174–H175"], "bonds_free_to_break_or_stay": ["Al159–O163"]}, "outcome": "Three saddles were found on the path.", "values": [{"quantity": "barrier", "definition": "The energy of saddle 2 less that of the adsorbed complex. It's the path's largest rise from a minimum to a later saddle. The path itself starts 0.22 eV above the latter, and no barrier between those two was calculated.", "eV": {"r²SCAN+rVV10": 1.64, "HSE06-D3(BJ)": 1.55, "rev-vdW-DF2": 1.56, "RPBE": 2.03, "ωB97M-V on a cluster": 1.6}, "agreement": "The slab's 3 methods with dispersion span 0.09 eV, or 5% of r²SCAN+rVV10's value.", "zero_point_term_to_add_eV": {"r²SCAN+rVV10": 0.0}}, {"quantity": "saddle's energy from the gas", "definition": "The energy of saddle 2 less that of the reactants apart. It's negative where the saddle lies below the gas's level.", "eV": {"r²SCAN+rVV10": 1.09, "HSE06-D3(BJ)": 1.02, "rev-vdW-DF2": 1.02, "RPBE": 1.21, "ωB97M-V on a cluster": 1.12}, "agreement": "The slab's 3 methods with dispersion agree on the sign, and span 0.07 eV, or 6% of r²SCAN+rVV10's value. RPBE, without dispersion, has the same sign as r²SCAN+rVV10.", "zero_point_term_to_add_eV": {"r²SCAN+rVV10": 0.08}}, {"quantity": "reverse barrier", "definition": "The energy of saddle 2 less that of the path's end. It's the largest such rise on the way back from the path's end.", "eV": {"r²SCAN+rVV10": 0.85, "HSE06-D3(BJ)": 0.86, "rev-vdW-DF2": 0.82, "RPBE": 0.99, "ωB97M-V on a cluster": 0.77}, "agreement": "The slab's 3 methods with dispersion span 0.04 eV, or 5% of r²SCAN+rVV10's value.", "zero_point_term_to_add_eV": {"r²SCAN+rVV10": 0.04}}, {"quantity": "adsorption energy", "definition": "The energy of the adsorbed complex less that of the reactants apart. It's negative where the gas binds. The value includes a change of the surface's own, in which N101–Al159, N133–Al159 and N152–H158 parted. Only places near the reacting sites were searched.", "eV": {"r²SCAN+rVV10": -0.55, "HSE06-D3(BJ)": -0.53, "rev-vdW-DF2": -0.54, "RPBE": -0.82, "ωB97M-V on a cluster": -0.48}, "agreement": "The slab's 3 methods with dispersion agree on the sign, and span 0.02 eV, or 4% of r²SCAN+rVV10's value. RPBE, without dispersion, has the same sign as r²SCAN+rVV10.", "zero_point_term_to_add_eV": {"r²SCAN+rVV10": 0.08}}, {"quantity": "reaction energy", "definition": "The energy of the products apart less that of the reactants apart. It's negative where the step releases energy. The surface after was relaxed from this path's end, and may not be in its lowest form.", "eV": {"r²SCAN+rVV10": 1.05, "HSE06-D3(BJ)": 0.93, "rev-vdW-DF2": 0.96, "RPBE": 0.31, "ωB97M-V on a cluster": 1.02}, "agreement": "The slab's 3 methods with dispersion agree on the sign, and span 0.12 eV, or 11% of r²SCAN+rVV10's value. RPBE, without dispersion, has the same sign as r²SCAN+rVV10."}, {"quantity": "reaction energy to the lowest product found", "definition": "The same equation's energy, to the lowest product of a separate search over sites and conformers, which a learned potential proposed and DFT relaxed. No path to that product was calculated. This case's series take this value. Its route or site, before it relaxed: at the grafted Al, with the molecule's proton passed on by an NH₂ bonded to one Si. In it N141 is bonded to H147, H175 and Si88; Al159 is bonded to N171, N174, N101, N133 and N152; N174 is bonded to H176, H177 and Al159; H175 is bonded to N141.", "eV": {"r²SCAN+rVV10": 0.82, "HSE06-D3(BJ)": 0.76, "rev-vdW-DF2": 0.77, "RPBE": 0.27}, "agreement": "The slab's 3 methods with dispersion agree on the sign, and span 0.06 eV, or 7% of r²SCAN+rVV10's value. RPBE, without dispersion, has the same sign as r²SCAN+rVV10."}, {"quantity": "reaction energy before anything leaves", "definition": "The energy of the path's end less that of the reactants apart.", "eV": {"r²SCAN+rVV10": 0.24, "HSE06-D3(BJ)": 0.16, "rev-vdW-DF2": 0.2, "RPBE": 0.22, "ωB97M-V on a cluster": 0.35}, "agreement": "The slab's 3 methods with dispersion agree on the sign, and span 0.08 eV, or 33% of r²SCAN+rVV10's value. RPBE, without dispersion, has the same sign as r²SCAN+rVV10.", "zero_point_term_to_add_eV": {"r²SCAN+rVV10": 0.04}}, {"quantity": "desorption energy of what leaves", "definition": "The energy of the products apart less that of the path's end. It includes the surface's relaxation afterwards, and no barrier to it was searched for.", "eV": {"r²SCAN+rVV10": 0.81, "HSE06-D3(BJ)": 0.77, "rev-vdW-DF2": 0.76, "RPBE": 0.1, "ωB97M-V on a cluster": 0.67}, "agreement": "The slab's 3 methods with dispersion agree on the sign, and span 0.05 eV, or 6% of r²SCAN+rVV10's value. RPBE, without dispersion, has the same sign as r²SCAN+rVV10."}], "notes": ["Where two minima follow each other on the path, the saddle between them wasn't located. They can differ in conformation or in bonding.", "No rate is given, since the barrier or the vibrations that were calculated don't support one.", "HSE06-D3(BJ)'s exact exchange is on VASP's coarser grid (PRECFOCK = Fast). "], "states": {"about": "All of these are r²SCAN+rVV10's, unless a key names another method. An atom's number is its place in the cell, and a bonded neighbour is any atom within about 1.3 times the sum of the covalent radii, which at a saddle can be a mere contact. Energies count from the surface before the step, with any arriving gas far away. An imaginary wavenumber is from DFT's curvature along a direction that the optimiser's model gave, so its size is roughly a lower limit. Stiff vibrations are the harmonic ones above 1300 cm⁻¹, of the atoms around the reacting bonds alone. A slab's gap and edges are those of the whole thin slab at its k-points, surface states and underside included, so they aren't the material's own. Where a molecule has no bound empty level, its LUMO is a state of its box. The dipole is the whole cell's, and is positive where its positive end is on top. Bader's charges are from VASP's smooth valence density, in basins that critic2 found, and in tests lay up to 0.23 e from those of our DFT code (about 6% of Si's, and 10% of H's). ", "in_order": [{"state": "the surface before the step", "is": "a minimum", "lengths_Å": {"Al159–O163": 1.79}, "bonded_neighbours_Å": {"Al159": "O163 1.79, N171 1.85, N101 1.87, N152 2.20, N133 2.22", "O163": "C161 1.43, Al159 1.79"}, "bader_charges_e": {"Al159": 2.45, "O163": -1.35}, "gap_eV": {"r²SCAN+rVV10": 3.78, "HSE06-D3(BJ)": 4.29}, "band_edges_from_the_vacuum_eV": {"r²SCAN+rVV10": {"highest_filled": -4.48, "lowest_empty": -0.71}, "HSE06-D3(BJ)": {"highest_filled": -5.08, "lowest_empty": -0.79}}, "dipole_e_Å": 0.55}, {"state": "the arriving gas", "is": "a molecule of NH₃", "lengths_Å": {"N174–H175": 1.01}, "stiff_vibrations_per_cm": [1663, 1665, 3449, 3570, 3574], "bonded_neighbours_Å": {"N174": "H176 1.01, H175 1.01, H177 1.01", "H175": "N174 1.01"}, "bader_charges_e": {"N174": -1.23, "H175": 0.41}, "homo_lumo_gap_eV": {"r²SCAN+rVV10": 6.21, "HSE06-D3(BJ)": 6.75}}, {"state": "the adsorbed complex", "is": "a minimum off the path, the lowest that was found with the gas whole, which may lie at another site", "energy_eV": -0.55, "lengths_Å": {"N174–H175": 1.02, "N174–Al159": 2.01, "H175–Al159": 2.54}, "bonded_neighbours_Å": {"Al159": "O163 1.74, N152 1.81, N171 1.81, N174 2.01", "N174": "H175 1.02, H176 1.03, H177 1.03, Al159 2.01", "H175": "N174 1.02"}, "bader_charges_e": {"Al159": 2.44, "N174": -1.45, "H175": 0.45, "sum over the atoms from the gas": -0.03}, "gap_eV": {"r²SCAN+rVV10": 3.63, "HSE06-D3(BJ)": 4.09}, "dipole_e_Å": 0.63, "other_bonds_since_the_reactants": "N101–H158 formed, and N101–Al159, N133–Al159 and N152–H158 parted"}, {"state": "the path's start", "is": "a minimum", "energy_eV": -0.33, "lengths_Å": {"H175–O163": 5.16, "Al159–N174": 4.05, "N174–H175": 1.01, "Al159–O163": 1.79}}, {"state": "saddle 1", "is": "a saddle", "energy_eV": 0.56, "lengths_Å": {"H175–O163": 4.1, "Al159–N174": 2.36, "N174–H175": 1.01, "Al159–O163": 1.84}, "angles_deg": {"N174–H175–O163": 72, "Al159–O163–H175": 38, "H175–N174–Al159": 109, "O163–Al159–N174": 137}, "bonded_neighbours_Å": {"Al159": "O163 1.84, N171 1.85, N101 1.90, N152 2.00, N174 2.36", "O163": "C161 1.42, Al159 1.84", "N174": "H175 1.01, H176 1.03, H177 1.03, Al159 2.36", "H175": "N174 1.01"}, "bader_charges_e": {"Al159": 2.46, "O163": -1.34, "N174": -1.44, "H175": 0.43}, "gap_eV": {"r²SCAN+rVV10": 3.75, "HSE06-D3(BJ)": 4.24}, "dipole_e_Å": 0.57, "other_bonds_since_the_reactants": "N133–Al159 parted"}, {"state": "intermediate 1", "is": "a minimum", "energy_eV": 0.55, "lengths_Å": {"H175–O163": 3.96, "Al159–N174": 2.16, "N174–H175": 1.02, "Al159–O163": 1.85}, "other_bonds_since_the_reactants": "N133–Al159 parted"}, {"state": "intermediate 2", "is": "a minimum", "energy_eV": 0.58, "lengths_Å": {"H175–O163": 3.4, "Al159–N174": 2.09, "N174–H175": 1.02, "Al159–O163": 1.8}, "other_bonds_since_the_reactants": "N133–Al159 parted"}, {"state": "saddle 2", "is": "a saddle", "energy_eV": 1.09, "lengths_Å": {"H175–O163": 1.8, "Al159–N174": 1.97, "N174–H175": 1.04, "Al159–O163": 2.38}, "angles_deg": {"N174–H175–O163": 126, "Al159–O163–H175": 66, "H175–N174–Al159": 97, "O163–Al159–N174": 71}, "bonded_neighbours_Å": {"Al159": "N171 1.83, N152 1.90, N101 1.92, N174 1.97, O163 2.38", "O163": "C161 1.38, Al159 2.38", "N174": "H177 1.01, H176 1.03, H175 1.04, Al159 1.97", "H175": "N174 1.04"}, "bader_charges_e": {"Al159": 2.44, "O163": -1.3, "N174": -1.48, "H175": 0.51}, "gap_eV": {"r²SCAN+rVV10": 3.72, "HSE06-D3(BJ)": 4.34}, "dipole_e_Å": 0.29, "other_bonds_since_the_reactants": "N133–Al159 parted"}, {"state": "intermediate 3", "is": "a minimum", "energy_eV": 0.23, "lengths_Å": {"H175–O163": 1.58, "Al159–N174": 1.99, "N174–H175": 1.08, "Al159–O163": 3.65}, "other_bonds_since_the_reactants": "N142–Al159 formed, and N133–Al159 parted"}, {"state": "intermediate 4", "is": "a minimum", "energy_eV": 0.2, "lengths_Å": {"H175–O163": 1.57, "Al159–N174": 1.99, "N174–H175": 1.08, "Al159–O163": 3.64}, "other_bonds_since_the_reactants": "N142–Al159 formed, and N133–Al159 parted"}, {"state": "saddle 3", "is": "a saddle", "energy_eV": 0.25, "lengths_Å": {"H175–O163": 1.21, "Al159–N174": 1.95, "N174–H175": 1.29, "Al159–O163": 3.62}, "angles_deg": {"N174–H175–O163": 173, "Al159–O163–H175": 34, "H175–N174–Al159": 112, "O163–Al159–N174": 41}, "imaginary_wavenumber_per_cm": 458, "bonded_neighbours_Å": {"Al159": "N171 1.85, N101 1.90, N174 1.95, N152 1.97, N142 2.19", "O163": "H175 1.21, C161 1.40", "N174": "H176 1.02, H177 1.02, H175 1.29, Al159 1.95", "H175": "O163 1.21, N174 1.29"}, "bader_charges_e": {"Al159": 2.44, "O163": -1.23, "N174": -1.5, "H175": 0.57}, "gap_eV": {"r²SCAN+rVV10": 3.65, "HSE06-D3(BJ)": 4.15}, "dipole_e_Å": 0.56, "other_bonds_since_the_reactants": "N142–Al159 formed, and N133–Al159 parted"}, {"state": "the path's end", "is": "a minimum", "energy_eV": 0.24, "lengths_Å": {"H175–O163": 1.07, "Al159–N174": 1.93, "N174–H175": 1.52, "Al159–O163": 3.68}, "bonded_neighbours_Å": {"Al159": "N171 1.85, N101 1.91, N174 1.93, N152 1.98, N142 2.21", "O163": "H175 1.07, C161 1.42", "N174": "H176 1.02, H177 1.02, Al159 1.93", "H175": "O163 1.07"}, "bader_charges_e": {"Al159": 2.44, "O163": -1.25, "N174": -1.53, "H175": 0.63}, "gap_eV": {"r²SCAN+rVV10": 3.63, "HSE06-D3(BJ)": 4.11}, "dipole_e_Å": 0.64, "other_bonds_since_the_reactants": "N142–Al159 formed, and N133–Al159 parted"}, {"state": "the surface after the step", "is": "a minimum", "lengths_Å": {"Al159–N174": 1.87}, "bonded_neighbours_Å": {"Al159": "N171 1.86, N174 1.87, N101 1.93, N152 1.99, N142 2.17", "N174": "H176 1.01, H177 1.02, Al159 1.87"}, "bader_charges_e": {"Al159": 2.45, "N174": -1.52}, "gap_eV": {"r²SCAN+rVV10": 3.56, "HSE06-D3(BJ)": 4.06}, "band_edges_from_the_vacuum_eV": {"r²SCAN+rVV10": {"highest_filled": -4.3, "lowest_empty": -0.74}, "HSE06-D3(BJ)": {"highest_filled": -4.88, "lowest_empty": -0.83}}, "dipole_e_Å": 0.69, "other_bonds_since_the_reactants": "N142–Al159 formed, and N133–Al159 parted"}, {"state": "the leaving gas", "is": "a molecule of C₃H₈O", "lengths_Å": {"H175–O163": 0.96}, "stiff_vibrations_per_cm": [1331, 1384, 2949, 3781], "bonded_neighbours_Å": {"O163": "H175 0.96, C161 1.43", "H175": "O163 0.96"}, "bader_charges_e": {"O163": -1.18, "H175": 0.62}, "homo_lumo_gap_eV": {"r²SCAN+rVV10": 6.25, "HSE06-D3(BJ)": 6.87}}]}, "structures": {"about": "Positions in Å of the reacting groups and the atoms that hold them, with the vacuum along +z. The slab is periodic in its plane, so two bonded atoms may be printed a cell apart. The minima and saddles are r²SCAN+rVV10's.", "the path's start": "N101 4.57 10.05 13.00; N133 2.23 9.06 14.43; N142 4.29 12.67 14.34; N152 6.66 8.94 14.44; Al159 4.57 9.11 14.62; C160 5.40 6.56 17.19; C161 4.15 7.16 16.56; C162 2.93 6.27 16.76; O163 4.38 7.42 15.17; H164 6.24 7.25 17.08; H165 5.66 5.61 16.71; H166 5.25 6.38 18.26; H167 3.95 8.11 17.07; H168 2.04 6.71 16.30; H169 3.09 5.28 16.33; H170 2.73 6.15 17.83; N171 4.66 10.16 16.15; N174 7.64 10.65 16.78; H175 8.23 10.06 17.36; H176 7.76 11.60 17.11; H177 6.66 10.39 16.96", "saddle 1": "N101 4.67 10.06 13.11; N133 1.71 9.02 14.54; N142 4.24 12.60 14.41; N152 6.95 8.90 14.53; Al159 5.06 9.45 14.87; C160 5.98 6.39 16.97; C161 4.81 7.32 16.67; C162 3.48 6.70 17.11; O163 4.76 7.69 15.30; H164 6.93 6.86 16.71; H165 5.89 5.45 16.43; H166 6.02 6.16 18.04; H167 4.96 8.22 17.29; H168 2.65 7.37 16.87; H169 3.31 5.75 16.61; H170 3.48 6.52 18.19; N171 3.89 10.11 16.15; N174 6.32 11.24 15.76; H175 6.36 11.15 16.77; H176 7.15 11.74 15.43; H177 5.54 11.87 15.54", "saddle 2": "N101 4.69 10.13 13.09; N133 1.78 8.83 14.43; N142 4.21 12.68 14.35; N152 6.67 8.66 14.32; Al159 5.34 9.89 14.88; C160 7.42 7.64 18.50; C161 6.17 8.06 17.73; C162 5.50 6.84 17.09; O163 6.48 9.01 16.77; H164 7.89 8.51 18.95; H165 8.14 7.18 17.81; H166 7.20 6.91 19.29; H167 5.45 8.47 18.48; H168 4.60 7.15 16.55; H169 6.19 6.36 16.38; H170 5.21 6.09 17.84; N171 3.92 9.88 16.02; N174 6.50 11.29 15.64; H175 6.96 10.69 16.34; H176 7.18 11.86 15.12; H177 5.91 11.92 16.17", "saddle 3": "N101 4.70 10.11 13.00; N133 1.86 8.89 14.46; N142 4.41 12.19 14.50; N152 6.67 8.80 14.39; Al159 5.36 10.23 14.77; C160 10.19 9.80 17.99; C161 8.86 9.29 17.46; C162 8.77 7.77 17.58; O163 8.68 9.67 16.12; H164 10.25 10.89 17.88; H165 11.02 9.36 17.42; H166 10.33 9.55 19.05; H167 8.05 9.73 18.08; H168 7.79 7.42 17.23; H169 9.55 7.31 16.97; H170 8.90 7.43 18.62; N171 4.26 9.47 16.05; N174 6.70 11.17 15.84; H175 7.75 10.44 16.04; H176 7.02 12.07 15.48; H177 6.26 11.36 16.73", "the path's end": "N101 4.71 10.11 13.00; N133 1.85 8.89 14.46; N142 4.40 12.19 14.50; N152 6.66 8.78 14.38; Al159 5.38 10.23 14.79; C160 10.11 9.56 18.17; C161 8.81 9.08 17.54; C162 8.74 7.56 17.51; O163 8.70 9.58 16.21; H164 10.16 10.66 18.15; H165 10.96 9.18 17.59; H166 10.21 9.22 19.20; H167 7.96 9.47 18.13; H168 7.79 7.23 17.08; H169 9.56 7.17 16.89; H170 8.83 7.13 18.51; N171 4.25 9.45 16.03; N174 6.68 11.14 15.87; H175 7.91 10.28 16.14; H176 6.99 12.06 15.54; H177 6.23 11.33 16.76"}, "notes_on_the_results": {"doubts": ["By the adsorbed complex, N152–H158 parted too. The equation doesn't show that, and the energies include it."]}, "run_times": ["search for the lowest product with the learned potential PET-MAD and D3(BJ), 3 runs (177 to 179 atoms): 1,093 to 1,324 s each on 16 vCPUs (AMD EPYC).", "first guesses at the step's saddles with the learned potential PET-MAD and D3(BJ), 3 runs (177 to 179 atoms): 554 to 849 s each on 16 vCPUs (AMD EPYC, Intel Xeon).", "relaxations with a learned potential, and not DFT, 4 runs (165 to 177 atoms): 25 to 59 s each on one shared H100.", "checks of the proposed structures with the learned potential PET-MAD and D3(BJ), 4 runs (177 to 179 atoms): 62 to 489 s each on 8 vCPUs (AMD EPYC, Intel Xeon).", "search for the step's paths with the learned potential PET-MAD and D3(BJ) (177 atoms): 14,563 s on 16 vCPUs (AMD EPYC).", "searches for saddles and their ends with a learned potential, and not DFT, 3 runs (177 atoms): 25 to 435 s each on one shared H100.", "single points of a molecule or a capped cluster in HSE06-D3(BJ), ωB97M-V, r²SCAN+rVV10, in a triple-zeta basis, in PySCF, 7 runs (32 to 44 atoms): 305 to 715 s each on 16 vCPUs (AMD EPYC, Intel Xeon).", "single points of a molecule or a capped cluster in HSE06-D3(BJ), ωB97M-V, r²SCAN+rVV10, in a triple-zeta basis, in PySCF, 2 runs (4 to 12 atoms): 7 to 46 s each on 8 vCPUs (Intel Xeon)."]}